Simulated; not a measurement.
{"formula": "In2BP3O12", "space_group": "P6_3/m", "property": "shifts of the vibrations at Γ with pressure", "method": {"name": "harmonic modes at Γ, from force constants by perturbation theory in r²SCAN, in cells with 2% less and more volume, with the shape and atoms relaxed", "program": "The DFT code, with our own scripts for the modes and their slopes", "known_error": "In our tests on 14 insulators without moments, half of 62 measured slopes, all under 10 cm⁻¹ per GPa, were met within 0.4, and nine in ten within 1.1."}, "notes": ["A Grüneisen parameter is −d ln ν/d ln V, and a slope is that times the frequency over the bulk modulus, both at zero pressure and 0 K.", "In our tests, two codes' Grüneisen parameters differed by up to 0.15 for lines above 170 cm⁻¹, and mostly by up to 0.4 for those from 90 to 150, and none under 90 was compared. For a line near 90 cm⁻¹ that pressure softens fast, they were −5.9 and −4.4.", "Polar modes are taken at their transverse frequencies.", "The remaining notes are on the crystal's structure and ground state.", "The gap in r²SCAN is typically 20 to 30% too narrow, by our tests."], "structure": {"cell": {"a": 8.205, "c": 7.8}, "sites": [["In", "4f", "1/3", "2/3", 0.0447], ["B", "2a", 0, 0, 0.25], ["P", "6h", 0.3501, 0.0417, 0.25], ["O", "6h", 0.0612, 0.1878, 0.25], ["O", "6h", 0.1244, 0.5131, 0.25], ["O", "12i", 0.1542, 0.735, 0.5866]], "relaxed_in": "r²SCAN", "starting_structure": "a measured one from the Crystallography Open Database"}, "values": {"highest_mode_slope_cm-1_per_GPa": 7.7, "highest_mode_gruneisen_parameter": 0.37, "least_gruneisen_parameter_of_modes_from_50_cm-1": -1.6, "modes": [{"frequency_cm-1": 63, "symmetry": "Bg", "allowed_in": "neither Raman nor infrared", "gruneisen_parameter": -1.6, "slope_cm-1_per_GPa": -1.5, "kinetic_energy_and_motion": "O 60%, In 35%"}, {"frequency_cm-1": 76, "symmetry": "E1g", "allowed_in": "Raman", "gruneisen_parameter": -1.0, "slope_cm-1_per_GPa": -1.2, "kinetic_energy_and_motion": "In 57%, O 38%"}, {"frequency_cm-1": 76, "symmetry": "E2u", "allowed_in": "neither Raman nor infrared", "gruneisen_parameter": -0.6, "slope_cm-1_per_GPa": -0.7, "kinetic_energy_and_motion": "O 52%, In 40%"}, {"frequency_cm-1": 105, "symmetry": "E2u", "allowed_in": "neither Raman nor infrared", "gruneisen_parameter": 0.2, "slope_cm-1_per_GPa": 0.2, "kinetic_energy_and_motion": "O 59%, In 31%"}, {"frequency_cm-1": 107, "symmetry": "E1g", "allowed_in": "Raman", "gruneisen_parameter": 0.1, "slope_cm-1_per_GPa": 0.1, "kinetic_energy_and_motion": "O 76%"}, {"frequency_cm-1": 118, "symmetry": "E2g", "allowed_in": "Raman", "gruneisen_parameter": 0.1, "slope_cm-1_per_GPa": 0.2, "kinetic_energy_and_motion": "In 54%, O 31%"}, {"frequency_cm-1": 142, "symmetry": "Bg", "allowed_in": "neither Raman nor infrared", "gruneisen_parameter": -0.6, "slope_cm-1_per_GPa": -1.4, "kinetic_energy_and_motion": "O 60%, In 36%"}, {"frequency_cm-1": 148, "symmetry": "Au", "allowed_in": "infrared", "gruneisen_parameter": 0.0, "slope_cm-1_per_GPa": 0.1, "kinetic_energy_and_motion": "O 70%, In 25%"}, {"frequency_cm-1": 155, "symmetry": "Ag", "allowed_in": "Raman", "gruneisen_parameter": -0.1, "slope_cm-1_per_GPa": -0.3, "kinetic_energy_and_motion": "In 55%, O 29%, P 17%"}, {"frequency_cm-1": 169, "symmetry": "E2g", "allowed_in": "Raman", "gruneisen_parameter": 0.2, "slope_cm-1_per_GPa": 0.5, "kinetic_energy_and_motion": "O 60%, P 22%; shifts BP₃O₁₂ groups"}, {"frequency_cm-1": 179, "symmetry": "Bu", "allowed_in": "neither Raman nor infrared", "gruneisen_parameter": 0.88, "slope_cm-1_per_GPa": 2.4, "kinetic_energy_and_motion": "O 48%, In 39%"}, {"frequency_cm-1": 200, "symmetry": "E1g", "allowed_in": "Raman", "gruneisen_parameter": 0.82, "slope_cm-1_per_GPa": 2.5, "kinetic_energy_and_motion": "O 90%; bends BP₃O₁₂ groups"}, {"frequency_cm-1": 201, "symmetry": "E1u", "allowed_in": "infrared", "gruneisen_parameter": 0.83, "slope_cm-1_per_GPa": 2.5, "kinetic_energy_and_motion": "O 66%, In 20%; bends BP₃O₁₂ groups"}, {"frequency_cm-1": 204, "symmetry": "E2u", "allowed_in": "neither Raman nor infrared", "gruneisen_parameter": 0.6, "slope_cm-1_per_GPa": 1.9, "kinetic_energy_and_motion": "O 82%; bends BP₃O₁₂ groups"}, {"frequency_cm-1": 210, "symmetry": "Bg", "allowed_in": "neither Raman nor infrared", "gruneisen_parameter": 0.53, "slope_cm-1_per_GPa": 1.7, "kinetic_energy_and_motion": "O 68%; bends BP₃O₁₂ groups"}, {"frequency_cm-1": 212, "symmetry": "Ag", "allowed_in": "Raman", "gruneisen_parameter": 1.33, "slope_cm-1_per_GPa": 4.2, "kinetic_energy_and_motion": "O 70%, In 18%"}, {"frequency_cm-1": 217, "symmetry": "Au", "allowed_in": "infrared", "gruneisen_parameter": 0.72, "slope_cm-1_per_GPa": 2.4, "kinetic_energy_and_motion": "O 74%, B 16%; bends BP₃O₁₂ groups"}, {"frequency_cm-1": 224, "symmetry": "E1u", "allowed_in": "infrared", "gruneisen_parameter": 0.26, "slope_cm-1_per_GPa": 0.9, "kinetic_energy_and_motion": "O 53%, In 27%"}, {"frequency_cm-1": 227, "symmetry": "E2g", "allowed_in": "Raman", "gruneisen_parameter": 0.97, "slope_cm-1_per_GPa": 3.3, "kinetic_energy_and_motion": "O 66%, In 16%; bends BP₃O₁₂ groups"}, {"frequency_cm-1": 234, "symmetry": "Bg", "allowed_in": "neither Raman nor infrared", "gruneisen_parameter": 0.92, "slope_cm-1_per_GPa": 3.2, "kinetic_energy_and_motion": "O 68%, P 20%"}, {"frequency_cm-1": 234, "symmetry": "Au", "allowed_in": "infrared", "gruneisen_parameter": 1.37, "slope_cm-1_per_GPa": 4.8, "kinetic_energy_and_motion": "O 81%; bends BP₃O₁₂ groups"}, {"frequency_cm-1": 236, "symmetry": "Bu", "allowed_in": "neither Raman nor infrared", "gruneisen_parameter": 0.66, "slope_cm-1_per_GPa": 2.3, "kinetic_energy_and_motion": "O 54%, In 24%, P 21%; turns BP₃O₁₂ groups"}, {"frequency_cm-1": 238, "symmetry": "E1g", "allowed_in": "Raman", "gruneisen_parameter": 0.92, "slope_cm-1_per_GPa": 3.3, "kinetic_energy_and_motion": "O 71%, In 27%; bends BP₃O₁₂ groups"}, {"frequency_cm-1": 240, "symmetry": "E2u", "allowed_in": "neither Raman nor infrared", "gruneisen_parameter": 1.33, "slope_cm-1_per_GPa": 4.8, "kinetic_energy_and_motion": "O 79%, In 19%; bends BP₃O₁₂ groups"}, {"frequency_cm-1": 282, "symmetry": "Ag", "allowed_in": "Raman", "gruneisen_parameter": 0.94, "slope_cm-1_per_GPa": 4.0, "kinetic_energy_and_motion": "O 59%, P 22%, In 19%; bends BP₃O₁₂ groups"}, {"frequency_cm-1": 286, "symmetry": "Bu", "allowed_in": "neither Raman nor infrared", "gruneisen_parameter": 0.71, "slope_cm-1_per_GPa": 3.0, "kinetic_energy_and_motion": "O 61%, In 23%, P 16%; bends BP₃O₁₂ groups"}, {"frequency_cm-1": 326, "symmetry": "Bu", "allowed_in": "neither Raman nor infrared", "gruneisen_parameter": 1.82, "slope_cm-1_per_GPa": 8.9, "kinetic_energy_and_motion": "O 82%; bends BP₃O₁₂ groups"}, {"frequency_cm-1": 329, "symmetry": "Ag", "allowed_in": "Raman", "gruneisen_parameter": 1.53, "slope_cm-1_per_GPa": 7.6, "kinetic_energy_and_motion": "O 89%; bends BP₃O₁₂ groups"}, {"frequency_cm-1": 357, "symmetry": "E1u", "allowed_in": "infrared", "gruneisen_parameter": 0.74, "slope_cm-1_per_GPa": 4.0, "kinetic_energy_and_motion": "O 83%; bends BP₃O₁₂ groups"}, {"frequency_cm-1": 361, "symmetry": "E2g", "allowed_in": "Raman", "gruneisen_parameter": 0.72, "slope_cm-1_per_GPa": 3.9, "kinetic_energy_and_motion": "O 80%; bends BP₃O₁₂ groups"}, {"frequency_cm-1": 423, "symmetry": "E1u", "allowed_in": "infrared", "gruneisen_parameter": 0.38, "slope_cm-1_per_GPa": 2.4, "kinetic_energy_and_motion": "O 87%; bends BP₃O₁₂ groups"}, {"frequency_cm-1": 430, "symmetry": "E2g", "allowed_in": "Raman", "gruneisen_parameter": 0.33, "slope_cm-1_per_GPa": 2.1, "kinetic_energy_and_motion": "O 89%; bends BP₃O₁₂ groups"}, {"frequency_cm-1": 439, "symmetry": "E2u", "allowed_in": "neither Raman nor infrared", "gruneisen_parameter": 0.74, "slope_cm-1_per_GPa": 4.9, "kinetic_energy_and_motion": "O 98%; bends BP₃O₁₂ groups"}, {"frequency_cm-1": 444, "symmetry": "Au", "allowed_in": "infrared", "gruneisen_parameter": 0.78, "slope_cm-1_per_GPa": 5.2, "kinetic_energy_and_motion": "O 85%; bends BP₃O₁₂ groups"}, {"frequency_cm-1": 453, "symmetry": "E1g", "allowed_in": "Raman", "gruneisen_parameter": 0.86, "slope_cm-1_per_GPa": 5.9, "kinetic_energy_and_motion": "O 94%; bends BP₃O₁₂ groups"}, {"frequency_cm-1": 453, "symmetry": "Ag", "allowed_in": "Raman", "gruneisen_parameter": 0.44, "slope_cm-1_per_GPa": 3.0, "kinetic_energy_and_motion": "O 90%; bends BP₃O₁₂ groups"}, {"frequency_cm-1": 456, "symmetry": "Bu", "allowed_in": "neither Raman nor infrared", "gruneisen_parameter": 0.43, "slope_cm-1_per_GPa": 3.0, "kinetic_energy_and_motion": "O 91%; bends BP₃O₁₂ groups"}, {"frequency_cm-1": 466, "symmetry": "Bg", "allowed_in": "neither Raman nor infrared", "gruneisen_parameter": 0.81, "slope_cm-1_per_GPa": 5.7, "kinetic_energy_and_motion": "O 88%; bends BP₃O₁₂ groups"}, {"frequency_cm-1": 510, "symmetry": "E1u", "allowed_in": "infrared", "gruneisen_parameter": 0.25, "slope_cm-1_per_GPa": 1.9, "kinetic_energy_and_motion": "O 65%, P 27%; bends BP₃O₁₂ groups"}, {"frequency_cm-1": 516, "symmetry": "E2g", "allowed_in": "Raman", "gruneisen_parameter": 0.23, "slope_cm-1_per_GPa": 1.8, "kinetic_energy_and_motion": "O 65%, P 26%; bends BP₃O₁₂ groups"}, {"frequency_cm-1": 557, "symmetry": "Bu", "allowed_in": "neither Raman nor infrared", "gruneisen_parameter": 0.52, "slope_cm-1_per_GPa": 4.4, "kinetic_energy_and_motion": "O 67%, P 33%; bends BP₃O₁₂ groups"}, {"frequency_cm-1": 572, "symmetry": "Ag", "allowed_in": "Raman", "gruneisen_parameter": 0.62, "slope_cm-1_per_GPa": 5.3, "kinetic_energy_and_motion": "O 67%, P 30%; bends BP₃O₁₂ groups"}, {"frequency_cm-1": 582, "symmetry": "Au", "allowed_in": "infrared", "gruneisen_parameter": 0.01, "slope_cm-1_per_GPa": 0.1, "kinetic_energy_and_motion": "O 61%, P 27%; bends BP₃O₁₂ groups"}, {"frequency_cm-1": 586, "symmetry": "E2g", "allowed_in": "Raman", "gruneisen_parameter": 0.56, "slope_cm-1_per_GPa": 4.9, "kinetic_energy_and_motion": "O 66%, P 32%; bends BP₃O₁₂ groups"}, {"frequency_cm-1": 588, "symmetry": "E1u", "allowed_in": "infrared", "gruneisen_parameter": 0.56, "slope_cm-1_per_GPa": 4.9, "kinetic_energy_and_motion": "O 64%, P 33%; bends BP₃O₁₂ groups"}, {"frequency_cm-1": 595, "symmetry": "E1g", "allowed_in": "Raman", "gruneisen_parameter": 0.13, "slope_cm-1_per_GPa": 1.1, "kinetic_energy_and_motion": "O 72%, P 26%; bends BP₃O₁₂ groups"}, {"frequency_cm-1": 598, "symmetry": "Bg", "allowed_in": "neither Raman nor infrared", "gruneisen_parameter": 0.01, "slope_cm-1_per_GPa": 0.1, "kinetic_energy_and_motion": "O 63%, B 17%, P 17%; bends BP₃O₁₂ groups"}, {"frequency_cm-1": 599, "symmetry": "E2u", "allowed_in": "neither Raman nor infrared", "gruneisen_parameter": 0.19, "slope_cm-1_per_GPa": 1.7, "kinetic_energy_and_motion": "O 71%, P 26%; bends BP₃O₁₂ groups"}, {"frequency_cm-1": 632, "symmetry": "Au", "allowed_in": "infrared", "gruneisen_parameter": 0.14, "slope_cm-1_per_GPa": 1.3, "kinetic_energy_and_motion": "B 66%, O 31%; bends BP₃O₁₂ groups"}, {"frequency_cm-1": 673, "symmetry": "Bu", "allowed_in": "neither Raman nor infrared", "gruneisen_parameter": 0.98, "slope_cm-1_per_GPa": 9.9, "kinetic_energy_and_motion": "O 53%, P 46%; stretches P–O"}, {"frequency_cm-1": 673, "symmetry": "Ag", "allowed_in": "Raman", "gruneisen_parameter": 0.91, "slope_cm-1_per_GPa": 9.2, "kinetic_energy_and_motion": "O 54%, P 46%; stretches P–O"}, {"frequency_cm-1": 675, "symmetry": "Bg", "allowed_in": "neither Raman nor infrared", "gruneisen_parameter": 0.17, "slope_cm-1_per_GPa": 1.7, "kinetic_energy_and_motion": "B 62%, O 35%; bends BP₃O₁₂ groups"}, {"frequency_cm-1": 886, "symmetry": "E1u", "allowed_in": "infrared", "gruneisen_parameter": 0.53, "slope_cm-1_per_GPa": 7.0, "kinetic_energy_and_motion": "O 64%, P 25%; stretches P–O"}, {"frequency_cm-1": 888, "symmetry": "E2g", "allowed_in": "Raman", "gruneisen_parameter": 0.54, "slope_cm-1_per_GPa": 7.2, "kinetic_energy_and_motion": "O 62%, P 26%; stretches P–O"}, {"frequency_cm-1": 964, "symmetry": "E2g", "allowed_in": "Raman", "gruneisen_parameter": 0.36, "slope_cm-1_per_GPa": 5.2, "kinetic_energy_and_motion": "O 77%, P 22%; stretches P–O"}, {"frequency_cm-1": 966, "symmetry": "E1u", "allowed_in": "infrared", "gruneisen_parameter": 0.36, "slope_cm-1_per_GPa": 5.2, "kinetic_energy_and_motion": "O 79%, P 19%; stretches P–O"}, {"frequency_cm-1": 1041, "symmetry": "Bu", "allowed_in": "neither Raman nor infrared", "gruneisen_parameter": 0.19, "slope_cm-1_per_GPa": 3.0, "kinetic_energy_and_motion": "O 88%; stretches P–O"}, {"frequency_cm-1": 1052, "symmetry": "Ag", "allowed_in": "Raman", "gruneisen_parameter": 0.2, "slope_cm-1_per_GPa": 3.1, "kinetic_energy_and_motion": "O 81%, P 19%; stretches P–O"}, {"frequency_cm-1": 1072, "symmetry": "E2g", "allowed_in": "Raman", "gruneisen_parameter": 0.3, "slope_cm-1_per_GPa": 4.9, "kinetic_energy_and_motion": "O 70%, P 29%; stretches P–O"}, {"frequency_cm-1": 1082, "symmetry": "E1u", "allowed_in": "infrared", "gruneisen_parameter": 0.32, "slope_cm-1_per_GPa": 5.1, "kinetic_energy_and_motion": "O 68%, P 31%; stretches P–O"}, {"frequency_cm-1": 1100, "symmetry": "Ag", "allowed_in": "Raman", "gruneisen_parameter": 0.2, "slope_cm-1_per_GPa": 3.2, "kinetic_energy_and_motion": "O 76%, P 24%; stretches P–O"}, {"frequency_cm-1": 1144, "symmetry": "E1g", "allowed_in": "Raman", "gruneisen_parameter": 0.24, "slope_cm-1_per_GPa": 4.1, "kinetic_energy_and_motion": "O 60%, P 40%; stretches P–O antisymmetrically"}, {"frequency_cm-1": 1150, "symmetry": "E2u", "allowed_in": "neither Raman nor infrared", "gruneisen_parameter": 0.27, "slope_cm-1_per_GPa": 4.6, "kinetic_energy_and_motion": "O 59%, P 41%; stretches P–O antisymmetrically"}, {"frequency_cm-1": 1165, "symmetry": "Bu", "allowed_in": "neither Raman nor infrared", "gruneisen_parameter": -0.09, "slope_cm-1_per_GPa": -1.5, "kinetic_energy_and_motion": "O 88%; stretches B–O symmetrically"}, {"frequency_cm-1": 1187, "symmetry": "Ag", "allowed_in": "Raman", "gruneisen_parameter": -0.12, "slope_cm-1_per_GPa": -2.2, "kinetic_energy_and_motion": "O 84%, P 16%; stretches B–O symmetrically"}, {"frequency_cm-1": 1190, "symmetry": "Au", "allowed_in": "infrared", "gruneisen_parameter": 0.21, "slope_cm-1_per_GPa": 3.7, "kinetic_energy_and_motion": "O 61%, P 39%; stretches P–O antisymmetrically"}, {"frequency_cm-1": 1202, "symmetry": "Bu", "allowed_in": "neither Raman nor infrared", "gruneisen_parameter": 0.16, "slope_cm-1_per_GPa": 3.0, "kinetic_energy_and_motion": "O 67%, P 33%; stretches P–O antisymmetrically"}, {"frequency_cm-1": 1230, "symmetry": "Bg", "allowed_in": "neither Raman nor infrared", "gruneisen_parameter": 0.22, "slope_cm-1_per_GPa": 4.0, "kinetic_energy_and_motion": "O 58%, P 42%; stretches P–O antisymmetrically"}, {"frequency_cm-1": 1377, "symmetry": "E2g", "allowed_in": "Raman", "gruneisen_parameter": 0.37, "slope_cm-1_per_GPa": 7.6, "kinetic_energy_and_motion": "B 65%, O 34%; stretches B–O antisymmetrically"}, {"frequency_cm-1": 1390, "symmetry": "E1u", "allowed_in": "infrared", "gruneisen_parameter": 0.37, "slope_cm-1_per_GPa": 7.7, "kinetic_energy_and_motion": "B 66%, O 33%; stretches B–O antisymmetrically"}], "bulk_modulus_GPa": 67, "percent_change_of_axes_for_1_percent_of_volume": {"a": 0.38, "c": 0.24}}, "ground_state": {"method": "r²SCAN", "program": "dft", "energy_above_hull_meV_per_atom": 11, "magnetic_order": "none"}, "notes_on_the_results": {"notes": ["A separate calculation of its harmonic spectrum, by frozen waves, found no imaginary mode at its own wavevectors."]}, "run_times": {"this_property": ["r²SCAN relaxation in a fixed cell, 5 runs (36 atoms, 5×5×5 k-mesh): from 12 s (2 steps) to 28 s (6 steps) on 16 vCPUs (AMD EPYC), summing to 92 s.", "r²SCAN DFPT Γ-point phonons with their ground state, 3 runs (36 atoms, 3×3×3 k-mesh): 57 to 81 s each on 16 vCPUs (AMD EPYC), summing to 3.3 min.", "Together these used 77 vCPU-minutes."]}}